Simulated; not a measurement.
{"formula": "PtHBr", "space_group": "Ama2", "property": "effective masses", "method": {"name": "r²SCAN+rVV10 without spin–orbit coupling or phonons, as the bare bands' conductivity masses, averaged over each edge's carriers at 300 K", "program": "The DFT code and BoltzTraP2 26.3.1", "known_error": "In our tests against HSE06 with spin–orbit coupling, r²SCAN's mean masses were 8% off for the electrons of 12 semiconductors and 13% off for the holes of nine, which were mostly too light."}, "notes": ["A carrier's mass is the harmonic mean over directions.", "The distance to the next band is the least at one k-point, among the states within 0.1 eV of the edge.", "Spin–orbit coupling on its heavy atoms can change the masses markedly.", "Coordinates of k are in the reciprocal axes of the conventional cell.", "The remaining notes are on the crystal's structure and ground state.", "In our tests on compounds of Rh, Ir, Pd, Pt or Au with oxygen or a halogen, the gap in r²SCAN+rVV10 was typically 30 to 50% narrower than HSE06's, which may itself be too wide.", "With spin–orbit coupling a gap in r²SCAN+rVV10 is usually too narrow, so it needn't be nearer the real one than the gap without."], "caution": "Some of these results are doubtful; see the notes after them.", "structure": {"cell": {"a": 3.734, "b": 15.245, "c": 3.753}, "sites": [["Pt", "4b", 0.25, 0.0613, 0], ["H", "4a", 0, 0, 0.2782], ["Br", "4b", 0.25, 0.3359, 0.3563]], "relaxed_in": "r²SCAN+rVV10", "starting_structure": "a calculated one from the Open Quantum Materials Database"}, "values": {"electron_mass_mₑ": 1.0, "electron_masses_by_direction_mₑ": {"along c": 0.68, "along a": 0.87, "along b": 3.1}, "electron_density_of_states_mass_mₑ": 3.4, "effective_density_of_conduction_states_at_300_K_per_cm3": 1.6e+20, "conduction_bottom_at": "near k = (0.38, 0, 0.46)", "distance_to_the_next_conduction_band_eV": 0.54, "hole_mass_mₑ": 2.0, "hole_masses_by_direction_mₑ": {"along a": 1.2, "along b": 2.8, "along c": 3.1}, "hole_density_of_states_mass_mₑ": 6.7, "effective_density_of_valence_states_at_300_K_per_cm3": 4.3e+20, "valence_top_at": "near k = (0, 0.33, 0.44)", "distance_to_the_next_valence_band_eV": 0.11}, "ground_state": {"method": "r²SCAN+rVV10", "program": "dft", "energy_above_hull_meV_per_atom": 25, "magnetic_order": "none"}, "notes_on_the_results": {"notes": ["HSE06 puts the valence top near k = (0, 0.62, 0), so the holes' masses may differ from these."]}, "run_times": {"this_property": ["r²SCAN+rVV10 single point with band energies, 2 runs (6 atoms, 72 k-points): 7 s (bands at 2 k-points) and 17 s (bands at 102 k-points) on 4 vCPUs (Intel Xeon).", "r²SCAN+rVV10 single point with band energies, 4 runs (6 atoms, 72 k-points): from 5 s (bands at 248 k-points) to 12 s (bands at 320 k-points) on 16 vCPUs (Intel Xeon), summing to 36 s.", "BoltzTraP2, band interpolation and Boltzmann transport (6 atoms, 4 bands, 590 irreducible k-points): 10 s on 4 vCPUs (AMD EPYC).", "Together these used 12 vCPU-minutes."]}}